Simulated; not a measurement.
{"formula": "BaCa(HPO4)2", "space_group": "P2_1/c", "property": "lattice thermal conductivity", "of": {"temperature_K": 300}, "method": {"name": "the phonons' Boltzmann equation with three-phonon, four-phonon and isotope scattering, and wave-like tunnelling between branches, on forces from r²SCAN", "program": "The DFT code, phono3py 4.13 and FourPhonon 1.3, with our own scripts for the force constants", "known_error": "In our test of r²SCAN near 300 K on 44 crystals that are bonded in three dimensions, it lay typically 13% above single crystals' measured values and 50% above polycrystals', and one in ten was off by a factor of 2. None of those was a metal or a magnet, or held hydrogen."}, "notes": ["The conductivity is a mean over directions, for the perfect lattice as it is at 0 K, whether or not that survives to this temperature.", "The force constants were fitted to the forces in 70 randomly displaced supercells, with Born charges found by perturbation theory with r²SCAN.", "The strongest bonds set the cubic forces' share, which says little of a loosely held atom.", "The carriers' medians are weighted by the heat that each mode carries, and that of the free path needn't be the product of the other two. These medians follow whichever modes still carry the heat, so more scattering can raise them.", "Branches are counted from the lowest at each wavevector.", "The phonons' mesh has 45 wavevectors, and a listed mode's share of the heat is that of all its equivalent wavevectors together. The modes nearest Γ also stand for the longer waves that the mesh misses, so their shares, and those of the lowest frequencies, depend on the mesh. The four-phonon rates are sampled at random, so the lifetime and share of a mode that is scattered mostly that way can be far off.", "Tunnelling between branches is in the conductivity, and is left out of the shares of the heat and of the medians.", "Hydrogen's zero-point motion is large, and its effect on the force constants is left out. In our test, r²SCAN gave LiH 1.5 times its measured conductivity, and NaH 3 times a pressed pellet's.", "An element's sites are numbered in the order in which the structure lists them.", "Wavevectors q are in the reciprocal axes of the conventional cell.", "The remaining notes are on the crystal's structure and ground state.", "The gap in r²SCAN is typically 20 to 30% too narrow, by our tests."], "structure": {"cell": {"a": 9.855, "b": 7.931, "c": 9.538, "beta": 115.64}, "sites": [["Ba", "4e", 0.2251, 0.1435, 0.0528], ["Ca", "4e", 0.2755, 0.6414, 0.2117], ["H", "4e", 0.0496, 0.6644, 0.3407], ["H", "4e", 0.4912, -0.0275, 0.3745], ["P", "4e", 0.0729, 0.5655, 0.836], ["P", "4e", 0.4988, 0.7395, 0.5751], ["O", "4e", 0.0264, 0.7345, 0.8951], ["O", "4e", 0.0766, 0.5287, 0.2561], ["O", "4e", 0.1412, 0.6095, 0.7245], ["O", "4e", 0.1779, 0.0284, 0.481], ["O", "4e", 0.3509, 0.6627, 0.557], ["O", "4e", 0.3611, 0.1377, 0.8271], ["O", "4e", 0.4859, 0.0892, 0.3283], ["O", "4e", 0.4941, 0.7159, 0.9167]], "relaxed_in": "r²SCAN", "starting_structure": "a measured one from the Crystallography Open Database"}, "values": {"conductivity_W_per_m_K": 1.3, "conductivity_by_axis_W_per_m_K": {"a": 1.0, "b": 1.6, "c": 1.2}, "principal_conductivities_W_per_m_K": [0.96, 1.2, 1.6], "isotopically_pure_conductivity_W_per_m_K": 1.3, "conductivity_in_100_nm_grains_W_per_m_K": 1.2, "conductivity_by_axis_within_one_100_nm_grain_W_per_m_K": {"a": 0.96, "b": 1.5, "c": 1.1}, "frequency_below_which_heat_is_carried_in_100_nm_grains_cm-1": {"50%": 48, "90%": 272}, "percent_of_heat_by_the_lowest_three_branches_in_100_nm_grains": 62, "lattice_thermal_diffusivity_mm2_per_s": 0.6, "isochoric_heat_capacity_MJ_per_m3_K": 2.09, "heat_carriers": {"median_free_path_nm": 12, "median_speed_km_per_s": 2.4, "median_lifetime_ps": 4.4, "percent_of_heat_capacity_that_carries_half_the_heat": 0.74}, "frequency_below_which_heat_is_carried_cm-1": {"50%": 48, "90%": 267}, "percent_of_heat_by_frequency_cm-1": {"0 to 50": 57, "50 to 100": 21, "100 to 150": 5, "150 to 200": 3, "200 to 250": 2, "250 to 300": 4, "300 to 350": 2, "over 350": 5}, "percent_of_heat_by_branch": {"1": 31, "2": 28, "3": 8, "4": 3, "5": 2, "6": 1, "7 to 168": 27}, "modes_that_carry_the_most_heat": [{"branch": 3, "at": "q = (0, 1/5, 0)", "equivalent_wavevectors": 2, "frequency_cm-1": 48, "speed_km_per_s": 5.1, "lifetime_ps": 4.5, "percent_of_heat": 4.8}, {"branch": 2, "at": "q = (0, 1/5, 0)", "equivalent_wavevectors": 2, "frequency_cm-1": 26, "speed_km_per_s": 3.0, "lifetime_ps": 12, "percent_of_heat": 4.8}, {"branch": 1, "at": "q = (0, 0, 1/3)", "equivalent_wavevectors": 2, "frequency_cm-1": 35, "speed_km_per_s": 2.6, "lifetime_ps": 9.9, "percent_of_heat": 4.7}, {"branch": 1, "at": "q = (0, 1/5, 0)", "equivalent_wavevectors": 2, "frequency_cm-1": 24, "speed_km_per_s": 2.6, "lifetime_ps": 16, "percent_of_heat": 4.5}, {"branch": 2, "at": "q = (0, 1/5, 1/3)", "equivalent_wavevectors": 4, "frequency_cm-1": 43, "speed_km_per_s": 2.5, "lifetime_ps": 6.1, "percent_of_heat": 4.2}, {"branch": 1, "at": "q = (1/3, 0, −1/3)", "equivalent_wavevectors": 2, "frequency_cm-1": 37, "speed_km_per_s": 2.4, "lifetime_ps": 9.0, "percent_of_heat": 4.1}, {"branch": 1, "at": "q = (1/3, 0, 0)", "equivalent_wavevectors": 2, "frequency_cm-1": 36, "speed_km_per_s": 2.7, "lifetime_ps": 7.8, "percent_of_heat": 3.9}, {"branch": 1, "at": "q = (0, 1/5, 1/3)", "equivalent_wavevectors": 4, "frequency_cm-1": 40, "speed_km_per_s": 2.4, "lifetime_ps": 5.5, "percent_of_heat": 3.5}], "heat_capacity_weighted_anharmonic_linewidth_percent_of_frequency": 3.6, "cubic_forces_at_classical_thermal_displacements_percent_of_harmonic": 14, "four_phonon_percent_of_heat_carrying_phonons_scattering": 19, "tunnelling_percent_of_conductivity": 35}, "ground_state": {"method": "r²SCAN", "program": "dft", "energy_above_hull_meV_per_atom": 0, "magnetic_order": "none"}, "notes_on_the_results": {"notes": ["The direction of the lowest principal value lies 9° from the normal to b and c.", "The conductivity would be 19% higher without four-phonon scattering, and unchanged in the relaxation-time approximation.", "Our own correction for the longest sound waves, which phono3py's mesh samples poorly, gives 15% of the conductivity.", "The grains' walls are taken to scatter every phonon. The conductivity in grains includes 0.44 W/(m K) of tunnelling, which was calculated again with the walls' scattering added to the modes' widths. The values by axis within one grain include tunnelling.", "Tunnelling isn't calculated again for the mean values without four-phonon scattering and with one isotope of each element, but is held at 0.44 W/(m K).", "By the fitted force constants, the lowest optical mode at Γ is 60 cm⁻¹, with 51% of its kinetic energy on Ba and 43% on O (12% on O3 and 10% on O4); and the lowest mode of the waves that double the cell, at q = (0, 0, 1/2), is 49 cm⁻¹, moving the atoms mostly along a, with 49% of its kinetic energy on Ba, 28% on O and 13% on P. A mode can be low because its atoms are heavy, so these shares needn't show which atom is held most loosely.", "A separate calculation of its harmonic spectrum, by frozen waves, found no imaginary mode at its own wavevectors."]}, "run_times": {"this_property": ["Drawing of randomly displaced supercells: 11 s on 4 vCPUs (Intel Xeon).", "r²SCAN single point, 74 runs: from 13 s (224 atoms, 1 k-point) to 2.1 min (280 atoms, 4 k-points) on 16 vCPUs, summing to 53 min.", "r²SCAN DFPT permittivity and Born charges with their ground state (56 atoms, 16 k-points, further k-points of its own for the field's response): 36 s on 16 vCPUs (AMD EPYC).", "phono3py and FourPhonon, phonon Boltzmann transport with three-phonon scattering and randomly sampled four-phonon processes, after a fit of force constants to given forces (56 atoms, 45 three-phonon q-points): 23 min on 32 vCPUs (Intel Xeon).", "Together these used 27 vCPU-hours."]}}